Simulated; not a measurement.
{"formula": "AgCuHgSiSe4", "space_group": "I-4", "property": "point defect", "of": {"defect": "Hg vacancy"}, "method": {"name": "r²SCAN supercell at one k-point, searched from several starting structures in PBEsol, corrected for its size, and set against HSE06's band edges", "program": "VASP 6.6.1, with our DFT code for the band edges and the permittivity, and pydefect 0.10.1 for the correction", "known_error": "This sort of defect wasn't checked systematically, but donors' levels deeper than 0.1 eV were 0.4 eV from measured ones on average, and anion vacancies' 0.6 eV; formation energies were 0.5 eV off for Schottky and Frenkel pairs, nearly all in halides, and a like calculation of neutral oxygen vacancies was 0.8 eV off."}, "notes": ["Charges from +2 to −2 were calculated, in a supercell of 48 atoms whose images lie 10.8 Å apart. There, at one mean-value k-point, away from Γ, VASP relaxed nine defect structures with PBEsol, and then, with r²SCAN, the best at each charge that the defect held. A relaxation stops, often at its first step in the second functional, once it is predicted to gain under 4 meV more in the first or 8 meV in the second, and that gain is counted. One that runs out of steps may have up to 50 meV left. The size correction (after Kumagai and Oba) uses a static permittivity of 11.9 to 18.4 by axis, from our DFT code's perturbation theory with r²SCAN. That functional gives this crystal a direct gap of only 0.17 eV, so the permittivity is a rough one, from a coarse k-mesh that avoids the points of high symmetry.", "The remaining notes are on the crystal's structure and ground state.", "r²SCAN puts Cu's and Ag's filled d levels too high, so such a compound's gap is typically 0.6 to 1.1 eV too narrow, and can close."], "caution": "Some of these results are doubtful; see the notes after them.", "structure": {"cell": {"a": 5.864, "c": 11.209}, "sites": [["Ag", "2a", 0, 0, 0], ["Cu", "2b", 0, 0, 0.5], ["Hg", "2c", 0, 0.5, 0.25], ["Si", "2d", 0, 0.5, 0.75], ["Se", "8g", 0.2034, 0.2641, 0.6251]], "relaxed_in": "r²SCAN", "starting_structure": "a calculated one from the Open Quantum Materials Database"}, "values": {"host_band_gap_eV": 0.85, "stable_charges": [0, -1, -2], "further_charges_may_be_stable": true, "transition_levels": [{"charges": "0/-1", "above_valence_band_eV": null, "below_conduction_band_eV": null}, {"charges": "-1/-2", "above_valence_band_eV": 0.23, "below_conduction_band_eV": 0.62}], "formation_energy_with_fermi_level_at_valence_band_top_eV": {"0": null, "-1": 1.84, "-2": 2.08}, "formation_energy_with_fermi_level_in_mid_gap_eV": 1.23, "growth_for_these_energies": {"favours_the_defect": "most", "chemical_potentials_from_elements_at_0_K_eV": {"Hg": -0.06}, "in_equilibrium_with": ["the phases into which the crystal would decompose, in its place", "solid Hg₂SiSe₄ (structure by analogy)", "solid Cu₂HgSiSe₄ from the Materials Project", "solid Cu₃SiSe₄ from OQMD"]}, "opposite_growth": {"chemical_potentials_from_elements_at_0_K_eV": {"Hg": 0.0}, "in_equilibrium_with": ["the phases into which the crystal would decompose, in its place", "elemental Hg"], "adds_to_formation_energy_eV": 0.06}, "unpaired_electrons": {"-1": 1, "-2": 0}}, "ground_state": {"method": "r²SCAN", "program": "our DFT code", "energy_above_hull_meV_per_atom": 8, "magnetic_order": "none"}, "notes_on_the_results": {"notes": ["Aligned by the mean electrostatic potential, HSE06's valence-band top lies 0.51 eV below r²SCAN's, and its conduction-band bottom 0.17 eV above r²SCAN's, whose gap is 0.17 eV with the supercell's settings. These values leave out spin–orbit coupling, which narrows the ground state's gap by 0.04 eV. Unless it is said below, a deep level stays put while those edges move, so its depth changes by that edge's shift.", "The level (0/−1) isn't given: a further hole may well be held like the one before it, but this method can't show how deeply. It isn't known whether the defect can turn positive. At a charge of −1 the hole has a wide orbital made of the band's own states, so that hole's energy is counted from the valence-band top, and moves with it from r²SCAN to HSE06.", "At a charge of −2, its 4 nearest Se (at first 2.72 Å away) move about 0.15 Å inwards. At a charge of −1, with one unpaired electron and 39% of the atoms' spin on four Cu and one Se, its 4 nearest Se (at first 2.72 Å away) move about 0.15 Å inwards.", "These energies put the crystal 8 meV per atom above its competing phases of other formulas, which is within the functional's error, so it is taken as level with them, which narrows the chemical potentials' range or fixes them.", "The following capture's numbers are only for information, and aren't settled, since a carrier has a wide orbital, which so small a cell confines. At a charge of −1 the defect can capture an electron from the conduction-band bottom, which frees 0.62 eV. The atoms then move, by 0.7 amu^½ Å in mass-weighted distance, and give 0.08 eV to phonons, so the emission peaks at 0.53 eV. Of that relaxation, 0.07 eV is the correction for the cell's size, mostly for the ions' polarisation beyond it. The motion and its forces are only those within the cell. They relax too little within the cell for the phonons' energy to be told from noise, but by a classical estimate the band is 0.15 eV wide at half its height at 300 K. As it came, that energy is 25 meV, for a Huang–Rhys factor of 3.3, which is only for information. The two states' parabolas cross 0.87 eV up, which is the classical barrier to capture without light. Any error in HSE06's gap passes into these energies.", "At a charge of +2 at least one starting structure didn't settle, or rearranged the whole cell, and is left out. At a charge of 0 or above, the vacancy's holes can bond the anions around it in many ways. So further starting structures brought those anions together, or moved one towards the empty site. The most promising new structures, if any, were also relaxed in r²SCAN, and count where it finds them clearly lower. A still lower one isn't ruled out.", "These numbers aren't settled, and are only for information. With the Fermi level at the valence-band top, the formation energy came out at 1.81 eV or less at a charge of 0. A bound isn't a run's energy, but that of the next charge with a weakly bound carrier added."]}, "run_times": {"this_property": ["Our DFT code, r²SCAN single point (8 atoms, 4×4×4 k-mesh): 10 s on 4 vCPUs (AMD EPYC).", "Our DFT code, HSE06 single point with band energies, 2 runs (8 atoms, 75 k-points): 58 s (bands at 2 k-points) and 87 s (bands at 3 k-points) on 16 vCPUs (AMD EPYC).", "Our DFT code, HSE06 single point (8 atoms, 75 k-points): 43 s on 16 vCPUs (AMD EPYC).", "Our DFT code, r²SCAN single point with band energies (8 atoms, 5×5×5 k-mesh, bands at 4 k-points): 13 s on 4 vCPUs (AMD EPYC).", "Our DFT code, r²SCAN DFPT permittivity and Born charges with their ground state (8 atoms, 4×4×4 k-mesh): 3.9 min on 16 vCPUs (AMD EPYC).", "Our DFT code, r²SCAN DFPT Γ-point phonons with their ground state (8 atoms, 4×4×4 k-mesh): 9.1 min on 16 vCPUs (AMD EPYC).", "pydefect, finite-size charge corrections, 8 runs: 2 to 3 s each on 4 vCPUs (AMD EPYC), summing to 22 s.", "Its runs, timed or not, include those on the perfect crystal, and any on an element, but not those behind its hull of competing phases."]}}